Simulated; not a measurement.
{"formula": "Rb3NaCo2Br8", "space_group": "P-3m1", "property": "Bader charges", "method": {"name": "r²SCAN+U+rVV10 (U = 2.3 eV on Co), with Bader's analysis of the density", "program": "our DFT code", "known_error": "In our tests on over 100 crystals, our DFT code's and VASP's mean charges of an element differed by 0.01 e in the median, and by about 0.3 e at most, in perchlorates, where our DFT code's match a calculation with all the electrons."}, "notes": ["A Bader charge is not an oxidation state: in a salt it's usually smaller, and in an alloy it also counts how the atoms share the space.", "Our own script averages the atoms' charges, and gives any maximum of the density on a bond between two like atoms of a non-metal or metalloid to those atoms.", "The remaining notes are on the crystal's structure and ground state.", "In our tests on five chlorides and bromides, the gap in r²SCAN with a U was up to 1.5 eV too narrow.", "r²SCAN+U+rVV10 can choose the wrong magnetic order, or give one to a crystal that really has none."], "values": {"mean_charges_e": {"Rb": 0.88, "Na": 0.87, "Co": 1.09, "Br": -0.71}, "mean_basin_volumes_Å3": {"Rb": 31.1, "Na": 8.9, "Co": 13.7, "Br": 42.7}}, "structure": {"cell": {"a": 7.557, "c": 9.529}, "sites": [["Rb", "1a", 0, 0, 0], ["Rb", "2d", "1/3", "2/3", 0.3856], ["Na", "1b", 0, 0, 0.5], ["Co", "2d", "1/3", "2/3", 0.7967], ["Br", "2d", "1/3", "2/3", 0.044], ["Br", "6i", 0.1656, 0.8344, 0.6919]], "relaxed_in": "r²SCAN+U+rVV10 (U = 2.3 eV on Co)", "starting_structure": "a calculated one from the Alexandria database"}, "ground_state": {"method": "r²SCAN+U+rVV10", "program": "our DFT code", "energy_above_hull_meV_per_atom": 38, "magnetic_order": "antiferromagnetic"}, "run_times": {"this_property": ["Our DFT code, r²SCAN+U+rVV10 single point with Bader charges (28 atoms, 72 k-points, spin-polarised): 3.2 min on 16 vCPUs (Intel Xeon)."]}}